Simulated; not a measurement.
{"formula": "SrCaSi", "space_group": "P4/nmm", "property": "relaxed structure and formation energy", "method": {"name": "r²SCAN", "program": "dft", "known_error": "On alloys and other crystals with few anions or none in our tests, it missed measured formation enthalpies by 0.05 eV per atom and volumes by 1.5% on average. Its competing phases and elements may have used any of our builds. Put on one zero, their energies agreed within 0.13 meV per atom in nine of ten, but about one magnetic run in fifty ended in another state."}, "notes": ["A learned potential took the relaxation's first steps, and DFT finished it. No distortion of lower symmetry was looked for, except any that an order of spins or orbitals brings, so the crystal may be unstable against one.", "The hull is built from a list of measured and predicted phases of these elements, in the same method. Most of those were relaxed by a learned potential and then loosely by DFT, which in a few left the potential's cell as it was.", "The formation energy is relative to fcc Sr (ferromagnetic in r²SCAN, unlike the real metal; the moments lower that metal by about 8 meV per Sr atom), fcc Ca and diamond Si."], "caution": "Some of these results are doubtful; see the notes after them.", "structure": {"origin_choice": 2, "cell": {"a": 5.224, "c": 7.392}, "sites": [["Sr", "2a", 0.75, 0.25, 0], ["Ca", "2b", 0.75, 0.25, 0.5], ["Si", "2c", 0.25, 0.25, 0.2639]], "relaxed_in": "r²SCAN", "before_relaxation": {"source": "a calculated one from the Alexandria database", "space_group": "P4/nmm", "origin_choice": 2, "cell": {"a": 5.229, "c": 7.393}, "sites": [["Sr", "2a", 0.75, 0.25, 0], ["Ca", "2b", 0.75, 0.25, 0.5], ["Si", "2c", 0.25, 0.25, 0.2641]]}}, "values": {"formation_energy_eV_per_atom": -0.487, "energy_above_hull_meV_per_atom": 60, "cohesive_energy_eV_per_atom": 3.34, "band_gap_eV": 0.61, "gap_is_direct": false, "least_direct_gap_eV": 0.68, "density_g_per_cm3": 2.57, "volume_Å3_per_atom": 33.62, "magnetic_order": "none", "dimensions_of_bonding": 3, "is_polar": false, "nearest_neighbours_Å": {"Ca–Si": 3.14, "Sr–Si": 3.26}, "neighbours": {"Sr": "4 Si at 3.26 Å, 4 Sr at 3.69 Å and 2 Ca at 3.70 Å", "Ca": "4 Si at 3.14 Å, 4 Ca at 3.69 Å and 2 Sr at 3.70 Å", "Si": "4 Ca at 3.14 Å and 4 Sr at 3.26 Å"}, "lowest_mixture_of_other_formulas": [{"formula": "Sr5Ca3Si4", "space_group": "Pm", "share_of_atoms": 0.667, "formation_energy_eV_per_atom": -0.522, "structure_is_from": "the Materials Project"}, {"formula": "SrCa3Si2", "space_group": "Pmc2_1", "share_of_atoms": 0.333, "formation_energy_eV_per_atom": -0.54, "structure_is_from": "Alexandria"}], "energy_above_that_mixture_meV_per_atom": 40}, "measured": ["Measured on SrCaSi (Pnma): volume 30.63 Å³/atom (diffraction)."], "notes_on_the_results": {"notes": ["With a gap as narrow as this crystal's, r²SCAN can put the wrong valley lowest, as it does in Ge.", "The crystal lies 60 meV per atom above another structure of this formula, a measured one (COD 1528697) in space group Pnma. That structure has a formation energy of −0.547 eV per atom and 30.3 Å³ per atom, and is listed with 12 atoms in its primitive cell. On its own mesh of k-points, that structure's gap is 0.7 eV in r²SCAN (a full calculation, which looks between those k-points, may find it up to 1 eV narrower, or closed).", "No moments survive from a start with parallel spins.", "The band gap is indirect, from a point near k = (0.41, 0.41, 0) to Γ. The least direct gap lies at Γ. Here k is in the reciprocal axes of the conventional cell.", "At its size, the gap in r²SCAN is typically 20 to 40% too narrow, by our tests, and can be under half the real one."]}, "run_times": {"relaxation_and_ground_state": ["The learned potential PET-MAD, first guess at the structure, which DFT may not use (6 atoms): 11 s on 4 vCPUs (AMD EPYC).", "r²SCAN single point, 2 runs (6 atoms): 9 s (75 k-points, spin-polarised) and 9 s (245 k-points) on 4 vCPUs (AMD EPYC).", "r²SCAN relaxation (6 atoms, 96 k-points, 4 steps): 8 s on 4 vCPUs (AMD EPYC).", "r²SCAN single point with band energies, 2 runs (6 atoms, 108 k-points): 7 s (bands at 10 k-points) and 11 s (bands at 77 k-points) on 4 vCPUs (AMD EPYC).", "Together these used 3.7 vCPU-minutes."]}}